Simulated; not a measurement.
{"formula": "LaV2Al20", "space_group": "Fd-3m", "property": "sound speeds, the Debye temperature, and rough estimates of the thermal conductivity", "method": {"name": "Christoffel's equation for sound, starting from the crystal as relaxed in AM05", "program": "VASP 6.6.1", "run_in": "AM05", "by_quantity": ["Debye temperature, longitudinal speed of sound, transverse speed of sound: AM05, from the elastic constants"], "in_general": "The elastic constants, from strained cells in the ground state's own method, give the speeds and the Debye temperature. Cahill's model gives the conductivity of a glass, and Slack's formula a rough one for the crystal, with no scattering calculated and the anharmonicity guessed from Poisson's ratio. In our test on 51 measured crystals, with r²SCAN's elastic constants, Slack's was typically off by a factor of 2.6, either way. The ground state's own program gives the stresses. Our own scripts fit the elastic constants to them, and apply the published formulas."}, "values": {"longitudinal_sound_speed_of_a_polycrystal_in_km/s": 7.36, "shear_sound_speed_of_a_polycrystal_in_km/s": 4.4, "Debye_mean_of_the_sound_speeds_in_km/s": 4.87, "highest_sound_speed_in_any_direction_in_km/s": 7.48, "lowest_sound_speed_in_any_direction_in_km/s": 4.2, "acoustic_impedance_of_a_polycrystal_in_MRayl": 25.2, "Debye_temperature_from_the_elastic_constants_in_K": 570, "least_lattice_thermal_conductivity_at_300_K_by_Cahill's_model_in_W/(m_K)": 1.14, "lattice_thermal_conductivity_at_300_K_by_Slack's_formula_in_W/(m_K)": null}, "structure": {"origin_choice": 2, "cell": {"a": 14.471}, "sites": [["La", "8a", 0.125, 0.125, 0.125], ["V", "16d", 0.5, 0.5, 0.5], ["Al", "16c", 0, 0, 0], ["Al", "48f", 0.4875, 0.125, 0.125], ["Al", "96g", 0.0585, 0.0585, 0.3266]], "relaxed_in": "AM05", "starting_structure": "a measured one from the Crystallography Open Database"}, "notes_on_the_results": {"notes": ["Sound, from the elastic constants by VASP's AM05: in a polycrystal 7.36 km/s lengthwise and 4.40 in shear, from a bulk modulus of 96.9 GPa, a shear modulus of 66.3 GPa and a density of 3.42 g/cm³. Its acoustic impedance is 25.2 MRayl.", "The three waves' speeds in km/s are 7.20, 4.55 and 4.55 along a. Over all directions they range from 4.20 to 7.48.", "Debye temperature: 570 K, from a mean speed of 4.87 km/s, which is over the single crystal's directions and weights the slowest waves most.", "Cahill's model gives 1.14 W/(m K) at 300 K for the conductivity that its lattice would have as a glass, which is roughly the least that it could have.", "In AM05 it is a metal, whose electrons carry and scatter heat, so Slack's estimate is left out."]}, "run_times": {"this_calculation": ["The learned potential PET-OMat, finite-difference Hessian to precondition DFT's relaxation, 2 runs (46 atoms): 11 s each on 4 vCPUs (Intel Xeon).", "VASP, AM05 relaxation in a fixed cell for the elastic constants, 2 runs (46 atoms, 6×6×6 k-mesh, 3 steps): 21 to 23 min each on 32 vCPUs.", "Together these used 23 vCPU-hours."]}}